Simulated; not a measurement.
{"formula": "VCuAu", "space_group": "P4/nmm", "property": "magnetic ground state among collinear orders", "method": {"name": "r²SCAN", "program": "dft", "known_error": "On metals of V to Ni other than oxides and halides in our tests, it told rightly whether a magnet has a net moment or is an antiferromagnet in 82 of 96, made strong magnets' net moments 14% too large on average, and gave moments to 13 of 22 that have no magnetic order. Its competing phases and elements may have used any of our builds. Put on one zero, their energies agreed within 0.13 meV per atom in nine of ten, but about one magnetic run in fifty ended in another state."}, "notes": ["The moments are spins alone, and a site's is that within a sphere whose radius is about 0.4 of its atom's shortest bond.", "The values with spin–orbit coupling rest on a further run, with no atom moved and the spins started along c. All the others leave it out.", "Plain r²SCAN's moments in the antiferromagnetic metals that we tested were about right where the measured ones are large, but 1 to 2 μB too high where those are about 2 μB or less. Plain r²SCAN also gives moments, small or large, to many metals that have no magnetic order."], "caution": "Some of these results are doubtful; see the notes after them.", "values": {"magnetic_order": "antiferromagnetic", "kind_of_order_is_decided_in_this_method": true, "net_moment_μB_per_formula_unit": 0.0, "site_moments_μB": {"V": [1.28, -1.28]}, "with_spin_orbit": {"sizes_of_spin_moments_μB": {"V": 1.27}}, "without_it_on_the_same_k_points": {"sizes_of_spin_moments_μB": {"V": 1.28}}, "list_of_orders": [{"order": "the ground state's order (spins opposed in all of the V–V pairs at 2.68 Å)", "energy_meV_per_magnetic_atom": -30}, {"order": "no moments", "energy_meV_per_magnetic_atom": 0}]}, "structure": {"origin_choice": 2, "cell": {"a": 2.708, "c": 11.702}, "sites": [["V", "2c", 0.25, 0.25, 0.0857], ["Cu", "2c", 0.25, 0.25, 0.4317], ["Au", "2c", 0.25, 0.25, 0.7366]], "relaxed_in": "r²SCAN", "starting_structure": "a calculated one from the Alexandria database"}, "ground_state": {"method": "r²SCAN", "program": "dft", "energy_above_hull_meV_per_atom": 80}, "notes_on_the_results": {"notes": ["By their coarse meshes of k-points, the list's energies can be several meV off.", "Spins are opposed in all of the V–V pairs at 2.71 Å and in half at 2.77 Å. The spins form alternating (110) layers, 1.9 Å apart. Only some starts reach its moments, and DFT often gives such a metal moments that the real one lacks, so this one's may not be real.", "This is the lowest state found from nine collinear starts. The list's distances and energies, per V, are from rougher runs with fewer k-points, on the structure relaxed from parallel spins. With the two compared states relaxed and with the full k-points, this state lies 38 meV per V below the state without moments.", "In its magnetic order, a distortion strains the crystal by up to 0.5%, which is averaged out in the structure that is given."]}}